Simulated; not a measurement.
{"formula": "KPbGaF6", "space_group": "P312", "property": "electric field gradients and quadrupole couplings", "method": {"name": "r²SCAN", "program": "dft", "known_error": "In our tests on 74 crystals, 83 quadrupole couplings of various elements lay typically 10% from the measured ones, and within 25% four times in five, though small ones can be far off."}, "notes": ["The gradients are for atoms at rest. Vzz is the tensor's principal value of largest size. A coupling is the size of eQVzz/h, for the isotope's tabulated quadrupole moment Q (Stone, IAEA, INDC(NDS)-0833, 2021).", "Spin–orbit coupling is left out, which can move the gradients at and beside Pb. In our tests it moved some heavy elements' by next to nothing, and Bi's in Bi₂Se₃ by over half.", "We haven't compared a gradient at Pb with measurement, so the known error doesn't cover it.", "The remaining notes are on the crystal's structure and ground state.", "Without spin–orbit coupling, the gap in r²SCAN of a halide of Tl or Pb is typically about 10% too narrow.", "With spin–orbit coupling a gap in r²SCAN is usually too narrow, so it needn't be nearer the real one than the gap without."], "structure": {"cell": {"a": 5.933, "c": 5.23}, "sites": [["K", "1a", 0, 0, 0], ["Pb", "1d", "1/3", "2/3", 0.5], ["Ga", "1f", "2/3", "1/3", 0.5], ["F", "6l", 0.403, 0.0665, 0.7055]], "relaxed_in": "r²SCAN", "starting_structure": "a calculated one from the Alexandria database"}, "values": {"sites": {"K": {"Vzz_1e21_V_per_m2": 0.07, "asymmetry": 0.0, "isotope": "39K", "quadrupole_coupling_size_MHz": 0.102, "highest_NQR_line_MHz": 0.051}, "Pb": {"Vzz_1e21_V_per_m2": 18.8, "asymmetry": 0.0}, "Ga": {"Vzz_1e21_V_per_m2": 0.93, "asymmetry": 0.0, "Vzz_axis": "along c", "isotope": "69Ga", "quadrupole_coupling_size_MHz": 3.86, "highest_NQR_line_MHz": 1.93}, "F": {"Vzz_1e21_V_per_m2": 8.11, "asymmetry": 0.46}}}, "ground_state": {"method": "r²SCAN", "program": "dft", "energy_above_hull_meV_per_atom": 65, "magnetic_order": "none"}, "notes_on_the_results": {"notes": ["By Löwdin's projections, Ga's p orbital along the axis of Vzz holds 0.35 electrons, and the two across it 0.38 each on average. These counts move charge from anions to cations, so they compare only between sites with like neighbours, and to about 0.03 electron. In our tests an imbalance of under 0.2 electron followed the gradient poorly."]}, "run_times": {"this_property": ["r²SCAN single point with electric field gradients (9 atoms, 7×7×7 k-mesh): 15 s on 4 vCPUs (Intel Xeon).", "r²SCAN single point (9 atoms, 7×7×7 k-mesh): 15 s on 4 vCPUs (Intel Xeon).", "Together these used 2.0 vCPU-minutes."]}}